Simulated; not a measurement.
{"formula": "SrPdF5", "space_group": "C2/c", "property": "electric field gradients and quadrupole couplings", "method": {"name": "r²SCAN", "program": "dft", "known_error": "In our tests on 74 crystals, none a known magnet or with a U, 83 quadrupole couplings lay typically 10% from the measured ones, but small ones can be far off, and in four salts with nearly degenerate d orbitals Fe's Mössbauer splittings were mostly 1.6 to 3 times too large."}, "notes": ["The gradients are for atoms at rest. Vzz is the tensor's principal value of largest size. A coupling is the size of eQVzz/h, for the isotope's tabulated quadrupole moment Q (Stone, IAEA, INDC(NDS)-0833, 2021). A site's number counts its element's sites in the structure's order.", "The gradients are those of the magnetic state, whose order, uneven filling of the orbitals or slight distortion can give a site a gradient or an asymmetry that the structure's symmetry forbids. Where it makes a site's atoms differ, the largest is given. An NQR line leaves out the hyperfine field of that order, which would split it.", "The remaining notes are on the crystal's structure and ground state.", "r²SCAN can choose the wrong magnetic order, or give one to a crystal that really has none."], "caution": "The crystal's structure or ground state is in some doubt; see the notes after the results.", "structure": {"cell": {"a": 9.561, "b": 6.575, "c": 8.405, "beta": 116.18}, "sites": [["Sr", "4e", 0, 0.4534, 0.25], ["Pd", "4a", 0, 0, 0], ["F", "4e", 0, 0.0707, 0.25], ["F", "8f", 0.0079, 0.2987, 0.9771], ["F", "8f", 0.2248, 0.0136, 0.6141]], "relaxed_in": "r²SCAN", "starting_structure": "a calculated one from the Alexandria database"}, "values": {"sites": {"Sr": {"Vzz_1e21_V_per_m2": 2.07, "asymmetry": 0.43, "Vzz_axis": "along b (towards a neighbouring F)", "isotope": "87Sr", "quadrupole_coupling_size_MHz": 15.3, "highest_NQR_line_MHz": 2.51}, "Pd": {"Vzz_1e21_V_per_m2": null}, "F1": {"Vzz_1e21_V_per_m2": 16.5, "asymmetry": 0.26}, "F2": {"Vzz_1e21_V_per_m2": 15.0, "asymmetry": 0.23}, "F3": {"Vzz_1e21_V_per_m2": 18.8, "asymmetry": 0.02}}}, "ground_state": {"method": "r²SCAN", "program": "dft", "energy_above_hull_meV_per_atom": 27, "magnetic_order": "antiferromagnetic"}, "notes_on_the_results": {"notes": ["In 10²¹ V/m², Vzz comes out as −14.5 (asymmetry 0.12) at Pd. That isn't given as a value, since it's what is left of large parts that cancel, on which our codes have disagreed.", "The remaining notes are on the crystal's structure and ground state.", "Without a U, the gap in r²SCAN of a compound with moments on an open d shell can be several times too narrow."]}, "run_times": {"this_property": ["r²SCAN single point with electric field gradients (14 atoms, 189 k-points, spin-polarised): 46 s on 16 vCPUs (AMD EPYC)."]}}